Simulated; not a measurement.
{"formula": "YIr3B2", "space_group": "P6/mmm", "property": "surface energy and work function", "of": {"face": "(1 0 -1 0)", "terminations": ["B, with 2 Ir at 0.79 Å beneath it as cut", "YIr, with B at 1.57 Å beneath it as cut"]}, "method": {"name": "r²SCAN on a slab", "program": "dft", "known_error": "In our r²SCAN tests, work functions were 0.2 eV too low on average and up to 0.7 (37 faces of 16 crystals), and five elements' mean surface energies within 21% of measurement; compounds' are untested."}, "notes": ["The surface stress is rough: in our test on one face of a metal, it went from 0.8 to 1.9 N/m with the mesh and the thickness.", "The cut breaks 23.5 Y–Ir (3.14 Å), 17.6 Y–B (3.14 Å), 11.8 Ir–B (2.22 Å) and 11.8 Ir–Ir (2.72 Å) bonds per nm², for the two new faces together.", "The slab's two sides differ, so its energy and stress are their means, and any pair of numbers is in the order of the terminations.", "The slab is bare and stoichiometric. A learned potential (PET-OMat) chose its cut and starting positions, from which r²SCAN relaxed it, with its middle held. A reconstruction may have been missed, and no other thickness was tried.", "The values leave out spin–orbit coupling."], "values": {"mean_surface_energy_J_per_m2": 2.33, "work_function_eV": [5.33, 4.75], "mean_tensile_surface_stress_averaged_over_directions_N_per_m": 1.4, "outer_atoms_move_out_from_slab_middle_A": [{"B": -0.5}, {"Ir": 0.05, "Y": -0.2}]}, "structure": {"cell": {"a": 5.444, "c": 3.125}, "sites": [["Y", "1a", 0, 0, 0], ["Ir", "3g", 0.5, 0, 0.5], ["B", "2c", "1/3", "2/3", 0]], "relaxed_in": "r²SCAN", "starting_structure": "a measured one from the Crystallography Open Database", "slab": {"atoms": 18, "thickness_A": 14.1, "surface_cell": {"a": 3.12, "b": 5.44, "gamma": 90.0}}}, "ground_state": {"method": "r²SCAN", "program": "dft", "energy_above_hull_meV_per_atom": 13, "magnetic_order": "none"}, "notes_on_the_results": {"notes": ["The remaining notes are on the crystal's structure and ground state.", "The crystal's relaxation began in space group C2/m with 6 atoms in the primitive cell, and ended within 0.03 Å of the higher symmetry of space group P6/mmm."]}, "run_times": {"this_property": ["The learned potential PET-OMat, first guess at the structure, which DFT may not use (6 atoms): 11 s on 4 vCPUs (Intel Xeon).", "The learned potential PET-OMat, screening and relaxations of candidate slabs, 4 runs (at most 112 atoms): from 49 s (1 face) to 3.6 min (11 faces) on 16 vCPUs, summing to 6.6 min.", "r²SCAN relaxation in a fixed cell, 5 runs (cell with vacuum): from 29 s (18 atoms, 84 k-points, 5 steps) to 2.1 min (60 atoms, 24 k-points, 8 steps) on 16 vCPUs (AMD EPYC), summing to 6.7 min.", "r²SCAN single point, 8 runs: from 12 s (6 atoms, 2,520 k-points) to 1.8 min (60 atoms, 60 k-points, cell with vacuum) on 16 vCPUs (AMD EPYC), summing to 8.0 min.", "r²SCAN single point, 2 runs (6 atoms): 18 s (2,100 k-points) and 45 s (2,250 k-points) on 4 vCPUs (AMD EPYC).", "Together these used 5.7 vCPU-hours.", "These runs were for 5 cuts of its faces together."]}}